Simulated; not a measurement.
{"formula": "AgB2S4O16", "space_group": "P-1", "property": "electric field gradients and quadrupole couplings", "method": {"name": "r²SCAN", "program": "dft", "known_error": "In our tests on 74 crystals, none a known magnet or with a U, 83 quadrupole couplings lay typically 10% from the measured ones, but small ones can be far off, and in four salts with nearly degenerate d orbitals Fe's Mössbauer splittings were mostly 1.6 to 3 times too large."}, "notes": ["The gradients are for atoms at rest. Vzz is the tensor's principal value of largest size. A coupling is the size of eQVzz/h, for the isotope's tabulated quadrupole moment Q (Stone, IAEA, INDC(NDS)-0833, 2021). A site's number counts its element's sites in the structure's order.", "The gradients are those of the magnetic state, whose order, uneven filling of the orbitals or slight distortion can give a site a gradient or an asymmetry that the structure's symmetry forbids. Where it makes a site's atoms differ, the largest is given. An NQR line leaves out the hyperfine field of that order, which would split it.", "The remaining notes are on the crystal's structure and ground state.", "r²SCAN can choose the wrong magnetic order, or give one to a crystal that really has none."], "caution": "Some of these results are doubtful; see the notes after them.", "values": {"sites": {"Ag": {"Vzz_1e21_V_per_m2": -14.3, "asymmetry": 0.28}, "B": {"Vzz_1e21_V_per_m2": 0.23, "asymmetry": 0.75, "Vzz_axis": "at 72° to its shortest bond (to O)", "isotope": "11B", "quadrupole_coupling_size_MHz": 0.223, "highest_NQR_line_MHz": 0.121}, "S1": {"Vzz_1e21_V_per_m2": -6.62, "asymmetry": 0.84, "isotope": "33S", "quadrupole_coupling_size_MHz": 11.1, "highest_NQR_line_MHz": 6.18}, "S2": {"Vzz_1e21_V_per_m2": -5.93, "asymmetry": 0.45, "isotope": "33S", "quadrupole_coupling_size_MHz": 9.96, "highest_NQR_line_MHz": 5.15}, "O1": {"Vzz_1e21_V_per_m2": 13.2, "asymmetry": 0.36, "isotope": "17O", "quadrupole_coupling_size_MHz": 8.19, "highest_NQR_line_MHz": 2.4}, "O2": {"Vzz_1e21_V_per_m2": 13.8, "asymmetry": 0.53, "isotope": "17O", "quadrupole_coupling_size_MHz": 8.56, "highest_NQR_line_MHz": 2.45}, "O3": {"Vzz_1e21_V_per_m2": 16.4, "asymmetry": 0.34, "isotope": "17O", "quadrupole_coupling_size_MHz": 10.2, "highest_NQR_line_MHz": 2.99}, "O4": {"Vzz_1e21_V_per_m2": 16.2, "asymmetry": 0.37, "isotope": "17O", "quadrupole_coupling_size_MHz": 10.0, "highest_NQR_line_MHz": 2.93}, "O5": {"Vzz_1e21_V_per_m2": 15.9, "asymmetry": 0.39, "isotope": "17O", "quadrupole_coupling_size_MHz": 9.87, "highest_NQR_line_MHz": 2.88}, "O6": {"Vzz_1e21_V_per_m2": 11.7, "asymmetry": 0.11, "isotope": "17O", "quadrupole_coupling_size_MHz": 7.24, "highest_NQR_line_MHz": 2.17}, "O7": {"Vzz_1e21_V_per_m2": 16.2, "asymmetry": 0.4, "isotope": "17O", "quadrupole_coupling_size_MHz": 10.0, "highest_NQR_line_MHz": 2.92}, "O8": {"Vzz_1e21_V_per_m2": 12.9, "asymmetry": 0.05, "isotope": "17O", "quadrupole_coupling_size_MHz": 7.99, "highest_NQR_line_MHz": 2.4}}}, "structure": {"cell": {"a": 5.533, "b": 7.157, "c": 8.347, "alpha": 74.27, "beta": 69.74, "gamma": 85.89}, "sites": [["Ag", "1a", 0, 0, 0], ["B", "2i", 0.1031, 0.2705, 0.4766], ["S", "2i", 0.0865, 0.4361, 0.7351], ["S", "2i", 0.2686, 0.9943, 0.2981], ["O", "2i", 0.0804, 0.0784, 0.2137], ["O", "2i", 0.0769, 0.7063, 0.1082], ["O", "2i", 0.1152, 0.4334, 0.3237], ["O", "2i", 0.1668, 0.7965, 0.429], ["O", "2i", 0.2174, 0.3328, 0.5888], ["O", "2i", 0.2772, 0.5375, 0.7574], ["O", "2i", 0.2793, 0.1198, 0.4172], ["O", "2i", 0.478, 0.0326, 0.8117]], "relaxed_in": "r²SCAN", "starting_structure": "a guess, made by putting other elements into another crystal's structure, and relaxing or resizing it with learned potentials"}, "ground_state": {"method": "r²SCAN", "program": "dft", "energy_above_hull_meV_per_atom": 0, "magnetic_order": "ferromagnetic", "kind_of_order_is_decided_in_this_method": false}, "notes_on_the_results": {"notes": ["By Löwdin's projections, B's p orbital along the axis of Vzz holds 0.56 electrons, and the two across it 0.58 each on average. These counts move charge from anions to cations, so they compare only between sites with like neighbours, and to about 0.03 electron. In our tests an imbalance of under 0.2 electron followed the gradient poorly.", "Where the asymmetry is near 1, Vzz's sign and axis say little.", "The remaining notes are on the crystal's structure and ground state.", "The magnetic order is undecided, since the lowest states are too close to rank with confidence.", "The gap depends on the order: in r²SCAN and on the same k-points, another state, with opposed spins and no net moment, has a gap that is 0.06 eV wider.", "Without a U, the gap in r²SCAN of a compound with moments on an open d shell can be several times too narrow."]}, "run_times": {"this_property": ["r²SCAN single point with electric field gradients (23 atoms, 168 k-points, spin-polarised): 60 s on 16 vCPUs (AMD EPYC).", "r²SCAN single point (23 atoms, 168 k-points, spin-polarised): 56 s on 16 vCPUs (AMD EPYC).", "Together these used 31 vCPU-minutes."]}}